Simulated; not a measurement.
{"formula": "BaPdPtBi2", "space_group": "P2_1/m", "property": "plasma frequency and Fermi velocity", "method": {"name": "r²SCAN+rVV10", "program": "The DFT code and BoltzTraP2 26.3.1", "known_error": "In our tests on 28 metals, its plasma frequencies missed the measured ones by 13% in the median and were mostly too high, most of all in the magnets Fe and FeSn, at 1.7 and 2.6 times the measured."}, "notes": ["BoltzTraP2 interpolated the bands from 4550 irreducible k-points. The sums over the Fermi surface are at 300 K, without spin–orbit coupling. The plasma frequency is Drude's, unscreened. All electrons are taken to have one mean free path λ, which isn't calculated. Correlations that make electrons heavier are left out."], "structure": {"cell": {"a": 4.945, "b": 4.884, "c": 10.772, "beta": 91.39}, "sites": [["Ba", "2e", 0.2386, 0.25, 0.2424], ["Pd", "2e", 0.8066, 0.25, 0.0015], ["Pt", "2e", 0.2512, 0.25, 0.6235], ["Bi", "2e", 0.2878, 0.25, 0.8796], ["Bi", "2e", 0.7474, 0.25, 0.5008]], "relaxed_in": "r²SCAN+rVV10", "starting_structure": "a calculated one from the Open Quantum Materials Database"}, "values": {"plasma_frequency_eV": 3.84, "rms_fermi_velocity_1e5_m_per_s": 5.33, "resistivity_times_mean_free_path_1e-16_ohm_m2": 19.1, "lowest_plasma_frequency_eV": 2.54, "highest_plasma_frequency_eV": 4.35, "resistivity_times_mean_free_path_along_best_axis_1e-16_ohm_m2": 14.9, "resistivity_times_mean_free_path_along_worst_axis_1e-16_ohm_m2": 43.9}, "ground_state": {"method": "r²SCAN+rVV10", "program": "dft", "energy_above_hull_meV_per_atom": 0, "magnetic_order": "none"}, "notes_on_the_results": {"notes": ["The plasma frequency is 4.35 eV at 3° from the normal to the bc plane, 4.34 along b and 2.54 at 3° from c, with a root mean square of 3.84. On their own k-mesh, these sums have 0.52 states per eV and atom at the Fermi level.", "The resistivity times λ is 14.9 × 10⁻¹⁶ Ω m² along b, 15.0 at 3° from the normal to the bc plane and 43.9 at 3° from c, with a harmonic mean of 19.1."]}, "run_times": {"this_property": ["r²SCAN+rVV10 single point with band energies, 13 runs (10 atoms, 168 k-points): from 15 s (bands at 88 k-points) to 60 s (bands at 1,138 k-points) on 16 vCPUs (AMD EPYC), summing to 6.9 min.", "BoltzTraP2, band interpolation and Boltzmann transport, 4 runs (10 atoms, 5 bands): from 3 s (88 irreducible k-points) to 12 s (1,580 irreducible k-points) on 4 vCPUs (Intel Xeon), summing to 23 s.", "BoltzTraP2, band interpolation and Boltzmann transport (10 atoms, 5 bands, 4,550 irreducible k-points): 46 s on 32 vCPUs (Intel Xeon).", "Together these used 2.3 vCPU-hours."]}}